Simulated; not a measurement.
{"formula": "NpOF4", "space_group": "I4/m", "property": "effective masses", "method": {"name": "r²SCAN+rVV10 without spin–orbit coupling or phonons, as the bare bands' conductivity masses, averaged over each edge's carriers at 300 K", "program": "The DFT code and BoltzTraP2 26.3.1"}, "notes": ["A carrier's mass is the harmonic mean over directions.", "The distance to the next band is the least at one k-point, among the states within 0.1 eV of the edge.", "The moments are held in their order, which a real crystal may have lost at 300 K. Another order, even of nearly the same energy, can halve or double a heavy mass.", "Values are capped at 50 mₑ. A heavier mass is only rough, and the interpolation's noise can make it far too light.", "The magnetic cell is 4 times as large as the crystal's primitive cell. That folds the bands, so the next band can be the same one, brought from another wavevector.", "In reality an actinide's 5f bands are much changed by spin–orbit coupling and by correlation, which are left out, so the figures for any edge that is made of them are only a rough guide.", "The remaining notes are on the crystal's structure and ground state.", "A partly filled 5f shell has several states in r²SCAN, and a calculation can end in one that is up to 0.1 eV per atom above the lowest, with another gap and another ranking of the magnetic orders.", "The ground state's moments on neptunium are the spins alone, without the orbital moments that spin–orbit coupling brings. The real moments on neptunium, and their order, may be quite different, or they may vanish.", "r²SCAN puts the filled 5f levels of neptunium too high and the empty ones too low, so the real gap may be much wider than r²SCAN's, as it was by 1.5 to 2 eV in our tests of three dioxides.", "With spin–orbit coupling a gap in r²SCAN+rVV10 is usually too narrow, so it needn't be nearer the real one than the gap without.", "r²SCAN+rVV10 can choose the wrong magnetic order, or give one to a crystal that really has none."], "caution": "Some of these results are doubtful; see the notes after them.", "values": {"electron_mass_mₑ": 4.2, "electron_masses_by_direction_mₑ": {"in the ab plane": "over 50", "along c": 1.4}, "electron_density_of_states_mass_mₑ": 26, "effective_density_of_conduction_states_at_300_K_per_cm3": 3.3e+21, "distance_to_the_next_conduction_band_of_its_spin_eV": 0.0, "hole_mass_mₑ": "over 50", "hole_masses_by_direction_mₑ": {"in the ab plane": "over 50", "along c": "over 50"}, "hole_density_of_states_mass_mₑ": "over 50", "distance_to_the_next_valence_band_of_its_spin_eV": 0.0}, "structure": {"cell": {"a": 6.513, "c": 4.07}, "sites": [["Np", "2a", 0, 0, 0], ["O", "2b", 0, 0, 0.5], ["F", "8h", 0.0984, 0.2907, 0]], "relaxed_in": "r²SCAN+rVV10", "starting_structure": "a calculated one from the Alexandria database"}, "ground_state": {"method": "r²SCAN+rVV10", "program": "dft", "energy_above_hull_meV_per_atom": 107, "magnetic_order": "antiferromagnetic"}, "notes_on_the_results": {"notes": ["Electrons: 180 mₑ in the ab plane and 1.44 along c, with a harmonic mean of 4.24. Their density-of-states mass, with all bands and valleys, is 25.9 mₑ. Two bands of one spin meet at the edge, to within 5 meV.", "Holes: 7300 mₑ in the ab plane and 15000 along c, with a harmonic mean of 8800. Their density-of-states mass, with all bands and valleys, is 54 mₑ. At the edge's own wavevector, the next band of its spin lies 0.01 eV lower. Among the states within 0.1 eV of the edge, that vertical distance falls to zero.", "The gap of these bands, 2.02 eV, is well under HSE06's, 3.91, so their edges may be other states than the real ones, or have other shapes."], "on_the_method": {"known_error": "We have no test on magnets or on bands as narrow as its electrons' and holes', whose masses depend strongly on the functional, and whose real carriers often hop as small polarons."}}, "run_times": {"this_property": ["r²SCAN+rVV10 single point with band energies, 5 runs (24 atoms, 180 k-points, spin-polarised): from 45 s (bands at 51 k-points) to 2.3 min (bands at 320 k-points) on 16 vCPUs (Intel Xeon), summing to 8.3 min.", "BoltzTraP2, band interpolation and Boltzmann transport (24 atoms, 28 bands, 243 irreducible k-points): 14 s on 4 vCPUs (AMD EPYC).", "Together these used 2.2 vCPU-hours."]}}